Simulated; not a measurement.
{"material": "amorphous Si₆₁Zr₃₉ oxide", "family": "optical oxide films and glasses", "design": {"base": "Si", "second": "Zr", "second_percent": 39, "third": null, "third_percent": 0, "fourth": null, "fourth_percent": 0}, "nominal_atomic_percent": {"O": 66.67, "Si": 20.33, "Zr": 13.0}, "method": "One cell of this glass, which learned potentials quenched from the melt and DFT then relaxed. One cell's values scatter about the glass's. Springs kept the hot anions from pairing. So fast a quench leaves more disorder than a real glass has, and the composition may really crystallise or unmix. VASP then calculated the cells in r²SCAN+rVV10 at one k-point, without spin. A cell counts as relaxed if no force is over 0.15 eV/Å. A learned potential proposes how the ions follow a strain or a field, and directions in which it slides are pinned. That can leave one cell's modulus a fifth too high. The moduli are Voigt's averages, an upper bound. Neighbours are counted within 1.32 times the cation's usual distance to its three nearest anions, and their means are over the cations. The mean bond length averages each kind of bond's median. The formation energy is from the elements' crystals and molecules, whose runs had their own cutoff and k-meshes, with no correction. The electrons' responses are plain r²SCAN's. The spectrum is of independent electrons on a finer mesh, with the empty bands raised by HSE06's shift. Tauc's line is fitted where α is 30,000 to 200,000 per cm, and no gap is given where it ends well below the cells' lowest transitions. The index is at 633 nm, from ε∞ in a finite field, with that spectrum's dispersion.", "check_against_measurements": {"summary": "Against measurements on dense films and bulk glasses of oxides and oxynitrides, this method's mean error, and its root-mean-square error in a change, were: density 1% low and 5% (45 cases); Young's modulus 18% low and 21% (29 cases); index 1% high and 3% (34 cases); dielectric constant κ 3% low and 37% (76 cases); Tauc gap 13% low and 23% (31 cases, and 1 with no value). Over amorphous materials of all sorts, they were 1% high and 2% for 50 bond lengths, and 1% high and 13% for 53 coordination numbers. No formation energy or thermal conductivity was compared.", "properties": {"density": {"bar": "met", "least_change_taken_as_resolved": "12%"}, "Young's modulus": {"bar": "missed, with an error in a change of 21% (23% among films), against a bar of 11% and 64% for predicting no change", "least_change_taken_as_resolved": "26%"}, "refractive index": {"bar": "missed, with an error in a change of 4.1% among films, against a bar of 3.5% and 19% for predicting no change", "least_change_taken_as_resolved": "7%"}, "dielectric constant κ": {"bar": "missed, with an error in a change of 37% (45% among films), against a bar of 15% and 90% for predicting no change", "least_change_taken_as_resolved": "57%"}, "Tauc gap": {"bar": "missed, with an error in a change of 23%, against a bar of 9% and 39% for predicting no change", "least_change_taken_as_resolved": "26%"}, "mean bond length": {"bar": "missed, with an error in a change of 2.7% among films, against a bar of 2% and 22% for predicting no change", "least_change_taken_as_resolved": "4%"}, "mean coordination number": {"bar": "missed, with an error in a change of 13% (15% among films), against a bar of 10% and 69% for predicting no change", "least_change_taken_as_resolved": "17%"}}}, "known_limit": "In the comparison with measurements, five of nine films with much La or Zr had a calculated κ of 1.6 to 1.8 times the measured one, though two of LaLuO₃ had a third too little. So a rise in κ that comes from adding either may not be real.", "atoms_in_the_cell": {"O": 66, "Si": 20, "Zr": 13}, "density_g_per_cm3": 3.259, "youngs_modulus_gpa": 64.87, "mean_coordination": 4.667, "mean_bond_length_angstrom": 1.828, "formation_energy_ev_per_atom": -3.186, "static_dielectric_constant": 8.211, "refractive_index": 1.704, "tauc_gap_ev": 5.933, "bulk_modulus_gpa": 39.534, "shear_modulus_gpa": 26.445, "electronic_dielectric_constant": 2.843, "hse06_gap_between_levels_at_gamma_ev": 5.654, "failures": [], "structure_from_the_learned_potential": {"cubic_cell_side_angstrom": 11.32, "positions_angstrom": {"O": [[2.693, 9.133, 1.105], [6.628, 8.798, 7.731], [4.866, 3.479, 7.7], [4.466, 6.036, 7.563], [2.765, 2.742, 5.611], [4.268, 7.286, 4.611], [4.334, 11.084, 1.986], [3.526, 1.79, 3.319], [10.968, 8.958, 5.624], [6.443, 0.731, 0.756], [9.121, 5.038, 9.546], [9.625, 7.17, 4.226], [0.518, 10.77, 3.529], [9.034, 4.309, 4.332], [6.835, 5.369, 8.166], [5.085, 9.435, 11.17], [4.122, 4.338, 4.033], [10.294, 1.915, 3.384], [1.519, 6.532, 8.353], [1.715, 2.856, 7.985], [0.22, 9.166, 9.612], [3.918, 9.421, 6.311], [7.4, 7.022, 10.245], [10.358, 10.056, 0.498], [2.699, 10.124, 10.014], [6.1, 4.632, 5.754], [8.814, 7.997, 6.644], [9.807, 7.679, 11.086], [8.885, 10.592, 3.293], [8.275, 6.51, 1.545], [6.688, 7.636, 5.287], [1.718, 10.139, 7.59], [8.917, 9.589, 9.548], [9.179, 3.804, 1.546], [9.226, 2.75, 7.326], [7.484, 10.087, 5.524], [10.685, 2.687, 9.944], [2.364, 4.677, 1.031], [0.374, 3.139, 1.386], [0.106, 3.05, 6.07], [6.284, 3.097, 3.462], [6.189, 5.84, 3.469], [7.552, 8.944, 0.523], [10.005, 1.43, 0.892], [3.508, 7.634, 10.322], [3.815, 0.498, 7.794], [8.127, 1.24, 4.981], [0.048, 5.5, 2.391], [5.88, 8.448, 2.856], [10.983, 6.487, 6.413], [10.713, 0.567, 6.599], [1.161, 0.304, 1.249], [2.638, 9.222, 3.995], [7.868, 1.871, 10.171], [2.065, 7.59, 5.987], [6.455, 0.031, 3.324], [5.142, 1.887, 10.046], [0.689, 0.44, 9.377], [1.703, 3.788, 3.48], [1.854, 5.032, 6.31], [2.378, 0.088, 5.569], [6.505, 11.1, 9.559], [2.482, 2.412, 10.797], [3.682, 4.448, 10.097], [7.039, 4.429, 10.7], [4.513, 3.097, 1.089]], "Si": [[6.489, 1.108, 10.46], [3.121, 10.75, 6.827], [5.581, 4.873, 7.262], [10.159, 9.156, 10.486], [8.283, 7.489, 0.308], [10.21, 2.644, 1.973], [3.343, 3.665, 0.174], [7.563, 5.479, 9.594], [1.616, 3.461, 6.458], [3.062, 3.132, 4.075], [7.377, 8.667, 6.307], [7.737, 11.151, 4.329], [3.49, 9.093, 11.023], [5.731, 4.438, 4.179], [3.246, 8.368, 5.212], [5.772, 7.324, 4.013], [1.322, 10.25, 9.175], [10.071, 7.639, 5.703], [1.177, 4.414, 2.099], [1.231, 6.454, 6.76]], "Zr": [[6.956, 9.253, 9.613], [0.681, 1.557, 11.108], [9.428, 2.669, 5.321], [3.774, 2.271, 8.738], [2.486, 10.534, 2.494], [8.834, 3.444, 10.763], [10.901, 2.055, 7.961], [9.428, 5.682, 2.97], [10.425, 11.096, 2.158], [5.316, 1.723, 2.332], [0.5, 10.674, 5.55], [6.076, 9.994, 1.658], [3.276, 6.157, 9.111]]}}, "structure_relaxed_by_dft": {"cubic_cell_side_angstrom": 11.262, "positions_angstrom": {"O": [[2.669, 8.806, 0.941], [6.436, 8.732, 7.648], [4.84, 3.378, 7.474], [4.636, 5.971, 7.303], [2.348, 2.972, 5.535], [4.235, 7.211, 4.43], [4.133, 11.022, 1.942], [3.439, 2.053, 3.344], [10.914, 9.016, 5.792], [6.35, 0.72, 0.771], [9.103, 4.947, 9.645], [9.723, 7.14, 4.33], [0.369, 10.473, 3.357], [9.223, 4.235, 4.333], [6.804, 5.135, 8.287], [5.032, 9.431, 11.091], [4.262, 4.344, 4.477], [10.349, 1.801, 3.454], [1.792, 7.229, 8.293], [1.743, 2.596, 8.028], [0.114, 9.08, 9.468], [3.763, 9.222, 6.234], [7.317, 6.91, 10.28], [10.148, 10.107, 0.332], [2.662, 9.875, 9.835], [6.473, 4.495, 5.755], [8.704, 7.998, 6.656], [9.724, 7.649, 11.065], [8.58, 10.563, 3.088], [8.236, 6.53, 1.646], [6.641, 7.581, 5.223], [1.634, 10.162, 7.454], [8.751, 9.4, 9.38], [9.265, 3.825, 1.686], [9.006, 2.455, 7.368], [7.386, 10.044, 5.467], [10.681, 2.692, 9.941], [2.312, 4.757, 0.753], [0.537, 3.118, 1.55], [11.168, 3.419, 6.495], [6.247, 3.054, 3.384], [6.227, 5.755, 3.456], [7.466, 8.916, 0.514], [10.009, 1.534, 0.939], [3.842, 7.461, 10.102], [3.861, 0.388, 7.688], [8.011, 1.247, 4.866], [0.06, 5.631, 2.179], [5.882, 8.382, 2.777], [10.916, 6.555, 6.656], [10.738, 0.841, 6.216], [1.094, 0.186, 1.163], [2.503, 9.111, 3.925], [7.923, 1.786, 10.211], [1.988, 7.262, 5.664], [6.181, 0.047, 3.36], [5.194, 1.902, 9.951], [0.642, 0.366, 9.356], [1.949, 4.319, 3.374], [1.871, 5.084, 7.145], [2.422, 0.095, 5.429], [6.503, 11.016, 9.514], [2.535, 2.353, 10.723], [3.684, 4.365, 9.84], [7.053, 4.321, 10.856], [4.477, 3.188, 1.04]], "Si": [[6.499, 1.079, 10.419], [3.091, 10.641, 6.709], [5.706, 4.733, 7.171], [10.004, 9.084, 10.338], [8.204, 7.456, 0.364], [10.299, 2.662, 2.112], [3.348, 3.692, 0.036], [7.53, 5.35, 9.699], [1.49, 3.553, 6.735], [3.026, 3.385, 4.139], [7.265, 8.629, 6.265], [7.538, 11.109, 4.256], [3.517, 8.877, 10.826], [5.86, 4.367, 4.237], [3.158, 8.202, 5.071], [5.766, 7.252, 3.926], [1.265, 10.117, 9.052], [10.04, 7.668, 5.823], [1.246, 4.585, 1.963], [1.231, 6.615, 6.916]], "Zr": [[6.788, 9.131, 9.546], [0.732, 1.552, 11.051], [9.393, 2.543, 5.366], [3.817, 2.181, 8.617], [2.358, 10.227, 2.283], [8.846, 3.365, 10.89], [10.735, 1.978, 8.011], [9.47, 5.695, 3.011], [10.228, 11.015, 2.055], [5.137, 1.753, 2.319], [0.527, 10.685, 5.355], [6.004, 9.981, 1.637], [3.373, 6.095, 8.79]]}}, "run_times": ["melt and quench on the learned potential PET-MAD-S 1.6 (with VASP's single points, to correct its pressure), 6 runs (99 to 102 atoms): 6,514 to 7,518 s each on 4 vCPUs (AMD EPYC).", "r²SCAN+rVV10 relaxation in VASP, 6 runs (99 to 102 atoms): 287 to 1,110 s each on 16 vCPUs (AMD EPYC, Intel Xeon).", "r²SCAN response to a field in VASP, 4 runs (99 to 102 atoms): 1,153 to 2,102 s each on 16 vCPUs (AMD EPYC, Intel Xeon).", "r²SCAN+rVV10 force constants in VASP, 4 runs (99 to 102 atoms): 569 to 837 s each on 16 vCPUs (AMD EPYC, Intel Xeon).", "r²SCAN+rVV10 elastic constants in VASP, 6 runs (99 to 102 atoms): 693 to 1,354 s each on 16 vCPUs (AMD EPYC, Intel Xeon).", "HSE06 levels in VASP, 4 runs (99 to 102 atoms): 165 to 218 s each on 16 vCPUs (Intel Xeon).", "r²SCAN optical spectrum in VASP, 4 runs (99 to 102 atoms): 631 to 1,020 s each on 16 vCPUs (AMD EPYC, Intel Xeon)."]}